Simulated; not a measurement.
{"formula": "FeBO3", "space_group": "R-3c", "property": "the band gap as a Kohn–Sham gap plus an explicit derivative discontinuity", "method": {"name": "the GLLB-SC potential, starting from the crystal as relaxed in r²SCAN+U (U = 2.5 eV on Fe)", "program": "GPAW 26.7.0", "run_in": "GLLB-SC", "in_general": "Kuisma and colleagues' potential (2010) models exact exchange, and jumps when an electron is added. It runs self-consistently on the ground state's structure, in any antiferromagnetic order, without spin–orbit coupling. Against measured gaps (Tran and Blaha's list, 2017), at measured cells, ours err by 0.35 eV without bias for 29 common s–p semiconductors. They average 0.8 eV too high for 19 wide-gap insulators, and 0.9 too low for four copper(I) compounds. GPAW gives the levels and the discontinuity, and our own scripts find the band edges. Any check in JDFTx uses pseudopotentials from an atomic solver of our own, since it can't read GPAW's files.", "caveats": ["GLLB-SC is erratic for antiferromagnets. In our tests Fe₂O₃'s gap lay 2.8 eV over the measured one, and those of MnO, Cr₂O₃, CoO and NiO 0.3 to 1.3 under."]}, "notes": ["GLLB-SC is erratic for antiferromagnets. In our tests Fe₂O₃'s gap lay 2.8 eV over the measured one, and those of MnO, Cr₂O₃, CoO and NiO 0.3 to 1.3 under. Where a second program found a gap too, that differed from GPAW's by up to 0.9 eV."], "structure": {"cell": {"a": 4.633, "c": 14.535}, "sites": [["Fe", "6b", 0, 0, 0], ["B", "6a", 0, 0, 0.25], ["O", "18e", 0.2972, 0, 0.25]], "relaxed_in": "r²SCAN+U (U = 2.5 eV on Fe)", "starting_structure": "a measured one from the Crystallography Open Database"}, "values": {"band_gap_in_GLLB-SC_in_eV": 5.2, "excess_of_the_least_direct_gap_over_the_band_gap_in_GLLB-SC_in_eV": 0}, "notes_on_the_results": {"notes": ["Band gap in GLLB-SC, by GPAW, on the structure and in the magnetic order that r²SCAN+U gave: 5.20 eV, direct, at the zone-boundary point k = (0.5, 0, 0.5). Here k is in the reciprocal axes of the conventional cell.", "The Kohn–Sham levels lie 4.63 eV apart, and the derivative discontinuity raises the empty ones by 0.57 eV.", "Band gap in r²SCAN+U itself, by our DFT code in the ground state: 2.63 eV, direct, at the zone-boundary point k = (0.5, 0, 0.5).", "Moments within atomic spheres in GLLB-SC: Fe 4.56 μB (r²SCAN+U has 4.05)."]}, "run_times": {"this_calculation": ["GPAW, GLLB-SC ground state and band-edge search (10 atoms, 100 k-points, spin-polarised): 2.2 min on 16 vCPUs (AMD EPYC)."]}}